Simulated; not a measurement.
{"material": "amorphous Ti₀.₇Si₀.₃O₂ on InAlAs₂", "family": "amorphous insulators on silicon, germanium and other cubic channels", "design": {"channel": "InAlAs2", "host": "Ti", "guest": "Si", "share": 0.3, "nitrogen": 0}, "what": "one periodic stack of amorphous Ti₀.₇Si₀.₃O₂ and InAlAs₂(001), with two interfaces", "formula": "Al24In24Ti35As40O112Si15", "method": "A stack is periodic, with two abrupt interfaces on InAlAs₂(001), and has no native oxide, interlayer, hydrogen or fixed charge. Both of the channel's faces end in Al and In. The insulator has just enough extra anions to take the electrons of the faces' cut bonds. The channel is an unstrained, ordered cell of eight atoms, and not a random alloy. The insulator was melted and quenched between the faces by the learned potential PET-MAD, with every mass set to 25 u, under restraints that keep the channel whole, its back bonds free of anions, the anions apart and the film unpolarised. Then r²SCAN relaxed it for up to about eight steps at one k-point, with the channel's inner planes held, and lined up the two sides by the potentials at their atoms. The insulator's edges are medians over 6 cells of the glass alone, which PET-MAD quenched and r²SCAN relaxed. They are from PBE0 with 1/ε∞ of exact exchange, in one snapshot of PET-MAD's zero-point and 300 K vibrations. The channel's edges are HSE06's at r²SCAN's lattice, with the valence edge raised as spin–orbit coupling raises r²SCAN's. The code is our DFT code, but for the channel's lattice and spin–orbit shift and the glass's ε∞, which are VASP's.", "check_against_measurements": {"summary": "This method failed its check, against internal photoemission from one group on 12 channels and photoemission from seven groups on silicon. Between channels, a change in the insulator's conduction edge over the channel's valence edge was 0.68 eV off (root mean square), where 0.5 was allowed and predicting no change gives 0.70. A change of insulator was 0.69 eV off for electrons, against 0.64, and 0.87 for holes, against 0.92. Without silica, both were about twice as far off as predicting no change. Against internal photoemission, the conduction edges of insulators other than silica lay 0.5 eV too low on silicon, on average, and 0.5 eV too high on germanium. Barriers for holes were 0.7 eV too high on average, and Al₂O₃'s and HfO₂'s on silicon 0.9 to 2.3 eV too high. Nine of the alloy channels weren't compared, SiGe among them. The channel's gap, which the barrier for electrons subtracts, is unchecked, as are the density, the permittivity and the bonds.", "properties": {}}, "caveats": ["The potential feels no long-range field, and it sets where the ions near the interface end up, and so the interface's dipole. Melting eight pairs again in r²SCAN moved their mean barriers by up to 0.7 eV, and the standard errors leave that out.", "A stack has a gap if r²SCAN gives it over 0.3 eV at its one k-point. The others are averaged in, and the mean is unsound if they are the majority.", "By our own rule, a cell is partly crystallised if its cations' strongest Bragg peak is over half a perfect crystal's. Glassy ones have 0.15 to 0.4 of it, and some lie between.", "The hybrid's gaps of these glasses can miss those of real films by about 2 eV either way. Silica's is 9.9 eV against a measured 8.9 (Afanas'ev and Stesmans, 2000)."], "this_stack": {"electron_barrier_ev": 1.41, "hole_barrier_ev": 3.133, "r2scan_gap_at_one_k_point_ev": 1.614}, "mean_of_all_stacks": {"electron_barrier_ev": 0.887, "hole_barrier_ev": 3.653, "percent_with_a_gap": 100.0}, "partly_crystallised": false, "strongest_bragg_peak_of_the_cations": 0.152, "mean_atom_of_the_channel_faces": {"bonds_to_insulator_anions": 2.0, "bonds_to_insulator_cations": 0.062, "bonds_along_the_face": 0.0, "share_with_under_four_bonds": 0.062}, "largest_force_left_ev_angstrom": 0.505, "quench_ps": 13.8, "structure_from_learned_potential": {"lattice_angstrom": [[11.771, 0.0, 0.0], [0.0, 11.771, 0.0], [0.0, 0.0, 33.582]], "sites_fractional": [["Al", 0.9811, 0.0126, 0.4397], ["In", 0.2243, 0.2084, 0.4403], ["Al", 0.984, 0.5115, 0.4328], ["In", 0.2743, 0.7772, 0.436], ["Al", 0.4999, 0.9732, 0.4413], ["In", 0.7618, 0.2761, 0.443], ["Al", 0.5221, 0.5003, 0.4357], ["In", 0.7126, 0.7247, 0.4405], ["As", 0.1117, 0.3692, 0.3985], ["As", 0.3878, 0.1148, 0.3986], ["As", 0.1067, 0.8777, 0.3982], ["As", 0.391, 0.6249, 0.3954], ["As", 0.6143, 0.3632, 0.3913], ["As", 0.8823, 0.1401, 0.3931], ["As", 0.6108, 0.8657, 0.392], ["As", 0.876, 0.6397, 0.3911], ["Al", 0.0017, 0.2527, 0.3501], ["In", 0.2466, 0.9979, 0.3521], ["Al", 0.0016, 0.7529, 0.3505], ["In", 0.2489, 0.4973, 0.3534], ["Al", 0.4949, 0.2425, 0.3508], ["In", 0.7511, 0.0018, 0.3524], ["Al", 0.4974, 0.745, 0.3489], ["In", 0.7488, 0.4988, 0.3508], ["As", 0.1142, 0.125, 0.3067], ["As", 0.3858, 0.375, 0.3067], ["As", 0.1142, 0.625, 0.3067], ["As", 0.3858, 0.875, 0.3067], ["As", 0.6142, 0.125, 0.3067], ["As", 0.8858, 0.375, 0.3067], ["As", 0.6142, 0.625, 0.3067], ["As", 0.8858, 0.875, 0.3067], ["Al", 0.0, 0.0, 0.2629], ["In", 0.25, 0.25, 0.2629], ["Al", 0.0, 0.5, 0.2629], ["In", 0.25, 0.75, 0.2629], ["Al", 0.5, 0.0, 0.2629], ["In", 0.75, 0.25, 0.2629], ["Al", 0.5, 0.5, 0.2629], ["In", 0.75, 0.75, 0.2629], ["As", 0.1142, 0.375, 0.2191], ["As", 0.3858, 0.125, 0.2191], ["As", 0.1142, 0.875, 0.2191], ["As", 0.3858, 0.625, 0.2191], ["As", 0.6142, 0.375, 0.2191], ["As", 0.8858, 0.125, 0.2191], ["As", 0.6142, 0.875, 0.2191], ["As", 0.8858, 0.625, 0.2191], ["Al", 0.0, 0.25, 0.1753], ["In", 0.25, 0.0, 0.1753], ["Al", 0.0, 0.75, 0.1753], ["In", 0.25, 0.5, 0.1753], ["Al", 0.5, 0.25, 0.1753], ["In", 0.75, 0.0, 0.1753], ["Al", 0.5, 0.75, 0.1753], ["In", 0.75, 0.5, 0.1753], ["As", 0.1142, 0.125, 0.1314], ["As", 0.3858, 0.375, 0.1314], ["As", 0.1142, 0.625, 0.1314], ["As", 0.3858, 0.875, 0.1314], ["As", 0.6142, 0.125, 0.1314], ["As", 0.8858, 0.375, 0.1314], ["As", 0.6142, 0.625, 0.1314], ["As", 0.8858, 0.875, 0.1314], ["Al", 0.0001, 0.0002, 0.087], ["In", 0.26, 0.241, 0.0893], ["Al", 0.9996, 0.5046, 0.0901], ["In", 0.2473, 0.7534, 0.0834], ["Al", 0.4921, 0.0106, 0.0876], ["In", 0.7477, 0.2475, 0.0877], ["Al", 0.5023, 0.502, 0.0863], ["In", 0.7461, 0.7499, 0.089], ["As", 0.1265, 0.3808, 0.0538], ["As", 0.3811, 0.1252, 0.0388], ["As", 0.1016, 0.8782, 0.039], ["As", 0.3984, 0.6336, 0.0396], ["As", 0.6138, 0.3716, 0.0432], ["As", 0.894, 0.1365, 0.0422], ["As", 0.6108, 0.8846, 0.0476], ["As", 0.8831, 0.6251, 0.0462], ["Al", 0.0271, 0.273, 0.0029], ["In", 0.2053, 0.0405, 0.9967], ["Al", 0.9728, 0.7551, 0.9963], ["In", 0.27, 0.4784, 0.0069], ["Al", 0.4862, 0.2658, 0.9953], ["In", 0.7862, 0.9662, 0.0113], ["Al", 0.5126, 0.7731, 0.9952], ["In", 0.7911, 0.46, 0.0061], ["O", 0.4641, 0.8675, 0.5619], ["O", 0.4291, 0.078, 0.827], ["O", 0.9178, 0.1642, 0.7416], ["Ti", 0.1545, 0.2718, 0.6137], ["O", 0.9624, 0.6284, 0.6075], ["Ti", 0.345, 0.2056, 0.5508], ["O", 0.7515, 0.9303, 0.6296], ["O", 0.5497, 0.4538, 0.5483], ["O", 0.1099, 0.1759, 0.9809], ["Si", 0.3691, 0.0656, 0.8707], ["Ti", 0.9105, 0.5784, 0.6552], ["O", 0.1227, 0.9956, 0.722], ["O", 0.3041, 0.7668, 0.9096], ["Si", 0.2885, 0.3928, 0.6931], ["O", 0.7626, 0.4303, 0.8675], ["Ti", 0.6395, 0.8894, 0.6655], ["O", 0.0409, 0.0256, 0.8075], ["O", 0.2528, 0.1845, 0.5039], ["O", 0.8653, 0.7826, 0.5614], ["O", 0.28, 0.3121, 0.5771], ["O", 0.061, 0.6966, 0.5393], ["O", 0.6524, 0.1886, 0.8823], ["O", 0.507, 0.2203, 0.6825], ["O", 0.2452, 0.6788, 0.8305], ["O", 0.4392, 0.6634, 0.5451], ["O", 0.3882, 0.2925, 0.8038], ["O", 0.6389, 0.4382, 0.6553], ["O", 0.3972, 0.3765, 0.9758], ["O", 0.1321, 0.479, 0.5264], ["Ti", 0.5613, 0.3803, 0.7019], ["Ti", 0.682, 0.4938, 0.9187], ["O", 0.3965, 0.0851, 0.5903], ["O", 0.4793, 0.7567, 0.8495], ["Ti", 0.15, 0.6214, 0.5054], ["O", 0.3295, 0.098, 0.6801], ["Ti", 0.8779, 0.5304, 0.7763], ["Ti", 0.7736, 0.0302, 0.5925], ["O", 0.594, 0.7949, 0.4977], ["O", 0.8373, 0.1851, 0.6413], ["O", 0.072, 0.1711, 0.6476], ["O", 0.5668, 0.4016, 0.8289], ["O", 0.8644, 0.4422, 0.4558], ["Ti", 0.8171, 0.2766, 0.7477], ["O", 0.9415, 0.4902, 0.8242], ["O", 0.6501, 0.7104, 0.5712], ["Ti", 0.4456, 0.7925, 0.5136], ["O", 0.6141, 0.7092, 0.7799], ["O", 0.6484, 0.5998, 0.8562], ["O", 0.8617, 0.8389, 0.974], ["O", 0.0435, 0.3587, 0.5943], ["O", 0.5535, 0.1975, 0.9564], ["O", 0.5204, 0.569, 0.6186], ["O", 0.0866, 0.0989, 0.4618], ["Ti", 0.5129, 0.1351, 0.6272], ["O", 0.3659, 0.5384, 0.8895], ["Ti", 0.9728, 0.0204, 0.7343], ["Si", 0.6747, 0.4831, 0.8327], ["O", 0.3748, 0.7788, 0.6254], ["Ti", 0.5758, 0.4109, 0.5998], ["Si", 0.1771, 0.0262, 0.8153], ["O", 0.9414, 0.0422, 0.6018], ["O", 0.5972, 0.5429, 0.7178], ["O", 0.688, 0.8043, 0.8909], ["O", 0.2353, 0.9581, 0.9456], ["Ti", 0.9041, 0.9349, 0.8224], ["O", 0.5314, 0.9953, 0.6553], ["O", 0.3831, 0.7382, 0.7656], ["O", 0.4006, 0.885, 0.4657], ["O", 0.594, 0.7592, 0.6432], ["Si", 0.9839, 0.7337, 0.5771], ["O", 0.0765, 0.5992, 0.4593], ["Ti", 0.2422, 0.7576, 0.7841], ["Si", 0.9512, 0.1074, 0.6455], ["O", 0.4194, 0.4352, 0.6863], ["O", 0.7814, 0.6097, 0.931], ["O", 0.2372, 0.6646, 0.6734], ["O", 0.757, 0.2423, 0.7965], ["O", 0.976, 0.4657, 0.8998], ["O", 0.7667, 0.6282, 0.6657], ["Ti", 0.4373, 0.4614, 0.928], ["O", 0.6414, 0.7515, 0.9717], ["O", 0.6856, 0.8555, 0.7161], ["Ti", 0.7799, 0.1922, 0.8483], ["O", 0.6104, 0.0353, 0.467], ["O", 0.2378, 0.1278, 0.7893], ["O", 0.4563, 0.4285, 0.4742], ["Si", 0.3979, 0.1812, 0.7097], ["O", 0.4717, 0.2562, 0.5235], ["Ti", 0.7313, 0.7772, 0.5354], ["Ti", 0.0077, 0.4029, 0.5439], ["O", 0.9333, 0.0172, 0.6816], ["O", 0.2098, 0.4847, 0.7161], ["O", 0.8612, 0.9511, 0.4626], ["Ti", 0.0996, 0.1396, 0.5184], ["Ti", 0.3415, 0.928, 0.5944], ["O", 0.7954, 0.1678, 0.4909], ["Si", 0.9089, 0.414, 0.8626], ["Si", 0.3496, 0.744, 0.6727], ["Si", 0.4797, 0.3887, 0.7915], ["O", 0.18, 0.4761, 0.9538], ["O", 0.5482, 0.5543, 0.9424], ["O", 0.9505, 0.8352, 0.8519], ["O", 0.7837, 0.6672, 0.498], ["Si", 0.5326, 0.3742, 0.5095], ["O", 0.8857, 0.9114, 0.7609], ["O", 0.6455, 0.116, 0.601], ["O", 0.8682, 0.4722, 0.5346], ["O", 0.4585, 0.6822, 0.6943], ["O", 0.0244, 0.6006, 0.6911], ["O", 0.2119, 0.9636, 0.6298], ["O", 0.9004, 0.4093, 0.7451], ["Si", 0.3415, 0.8861, 0.931], ["O", 0.7339, 0.4966, 0.7905], ["O", 0.3097, 0.2824, 0.7214], ["O", 0.5409, 0.3659, 0.9059], ["O", 0.0131, 0.2663, 0.519], ["O", 0.7179, 0.3488, 0.5968], ["O", 0.1506, 0.6854, 0.7473], ["O", 0.2234, 0.9027, 0.7999], ["O", 0.44, 0.5172, 0.7803], ["Ti", 0.7515, 0.759, 0.9367], ["O", 0.7338, 0.3973, 0.9522], ["Si", 0.3719, 0.1577, 0.7927], ["O", 0.7409, 0.9606, 0.5429], ["Ti", 0.0962, 0.9726, 0.5807], ["O", 0.4932, 0.2867, 0.6089], ["Ti", 0.4969, 0.6411, 0.7524], ["O", 0.9103, 0.278, 0.8604], ["O", 0.6438, 0.5661, 0.4538], ["Ti", 0.2297, 0.9823, 0.6837], ["O", 0.8265, 0.0535, 0.8492], ["O", 0.0182, 0.6485, 0.9651], ["O", 0.0394, 0.9993, 0.5318], ["O", 0.738, 0.8498, 0.8133], ["O", 0.2421, 0.9178, 0.5572], ["O", 0.6677, 0.3704, 0.4933], ["O", 0.28, 0.7085, 0.4935], ["O", 0.3159, 0.8603, 0.696], ["O", 0.2328, 0.0516, 0.8604], ["O", 0.4115, 0.9588, 0.8971], ["Ti", 0.0344, 0.5033, 0.9483], ["Ti", 0.63, 0.7546, 0.842], ["O", 0.2246, 0.3525, 0.6529], ["O", 0.8897, 0.4265, 0.6527], ["O", 0.4187, 0.1787, 0.8942], ["Si", 0.5442, 0.2231, 0.9088], ["Ti", 0.749, 0.0281, 0.4903], ["Ti", 0.7756, 0.3303, 0.6471], ["Ti", 0.5017, 0.7055, 0.5915], ["Ti", 0.7687, 0.5027, 0.4943], ["Si", 0.1541, 0.609, 0.7072], ["O", 0.1576, 0.1363, 0.5732], ["O", 0.9579, 0.3946, 0.9826], ["O", 0.4218, 0.853, 0.9684], ["O", 0.0501, 0.8353, 0.5993], ["Ti", 0.6103, 0.607, 0.6668], ["O", 0.5485, 0.3398, 0.7534], ["O", 0.7235, 0.2985, 0.7029], ["O", 0.8502, 0.6753, 0.7586], ["Ti", 0.3516, 0.6825, 0.8685], ["Ti", 0.7573, 0.7991, 0.7612], ["O", 0.4345, 0.124, 0.7513]]}, "structure_after_r2scan": {"lattice_angstrom": [[11.771, 0.0, 0.0], [0.0, 11.771, 0.0], [0.0, 0.0, 33.582]], "sites_fractional": [["Al", 0.9821, 0.0131, 0.438], ["In", 0.2254, 0.2132, 0.4367], ["Al", 0.9847, 0.5099, 0.4319], ["In", 0.2733, 0.7763, 0.4378], ["Al", 0.499, 0.9754, 0.4392], ["In", 0.7643, 0.2773, 0.442], ["Al", 0.5266, 0.5057, 0.4367], ["In", 0.7231, 0.7252, 0.4382], ["As", 0.1121, 0.3708, 0.3971], ["As", 0.3879, 0.1168, 0.3971], ["As", 0.1081, 0.8759, 0.3985], ["As", 0.3917, 0.6278, 0.3966], ["As", 0.614, 0.3655, 0.3921], ["As", 0.8822, 0.1411, 0.3922], ["As", 0.6121, 0.8645, 0.3919], ["As", 0.8791, 0.6375, 0.3897], ["Al", 0.0019, 0.2529, 0.3493], ["In", 0.2459, 0.9968, 0.3519], ["Al", 0.0032, 0.7538, 0.3499], ["In", 0.2511, 0.5, 0.3533], ["Al", 0.4967, 0.2449, 0.3504], ["In", 0.7505, 0.0015, 0.3522], ["Al", 0.4975, 0.7452, 0.349], ["In", 0.7479, 0.4978, 0.3502], ["As", 0.1142, 0.125, 0.3067], ["As", 0.3858, 0.375, 0.3067], ["As", 0.1142, 0.625, 0.3067], ["As", 0.3858, 0.875, 0.3067], ["As", 0.6142, 0.125, 0.3067], ["As", 0.8858, 0.375, 0.3067], ["As", 0.6142, 0.625, 0.3067], ["As", 0.8858, 0.875, 0.3067], ["Al", 0.0, 0.0, 0.2629], ["In", 0.25, 0.25, 0.2629], ["Al", 0.0, 0.5, 0.2629], ["In", 0.25, 0.75, 0.2629], ["Al", 0.5, 0.0, 0.2629], ["In", 0.75, 0.25, 0.2629], ["Al", 0.5, 0.5, 0.2629], ["In", 0.75, 0.75, 0.2629], ["As", 0.1142, 0.375, 0.2191], ["As", 0.3858, 0.125, 0.2191], ["As", 0.1142, 0.875, 0.2191], ["As", 0.3858, 0.625, 0.2191], ["As", 0.6142, 0.375, 0.2191], ["As", 0.8858, 0.125, 0.2191], ["As", 0.6142, 0.875, 0.2191], ["As", 0.8858, 0.625, 0.2191], ["Al", 0.0, 0.25, 0.1753], ["In", 0.25, 0.0, 0.1753], ["Al", 0.0, 0.75, 0.1753], ["In", 0.25, 0.5, 0.1753], ["Al", 0.5, 0.25, 0.1753], ["In", 0.75, 0.0, 0.1753], ["Al", 0.5, 0.75, 0.1753], ["In", 0.75, 0.5, 0.1753], ["As", 0.1142, 0.125, 0.1314], ["As", 0.3858, 0.375, 0.1314], ["As", 0.1142, 0.625, 0.1314], ["As", 0.3858, 0.875, 0.1314], ["As", 0.6142, 0.125, 0.1314], ["As", 0.8858, 0.375, 0.1314], ["As", 0.6142, 0.625, 0.1314], ["As", 0.8858, 0.875, 0.1314], ["Al", 0.0001, 0.9996, 0.0867], ["In", 0.2603, 0.2404, 0.0892], ["Al", 0.9986, 0.5052, 0.0901], ["In", 0.246, 0.7538, 0.0836], ["Al", 0.4925, 0.0099, 0.0871], ["In", 0.7461, 0.2487, 0.0875], ["Al", 0.5009, 0.5033, 0.0856], ["In", 0.7456, 0.7506, 0.0891], ["As", 0.1241, 0.3797, 0.0539], ["As", 0.3786, 0.1226, 0.0378], ["As", 0.0985, 0.8753, 0.0382], ["As", 0.3958, 0.6367, 0.0385], ["As", 0.6103, 0.3702, 0.0421], ["As", 0.8943, 0.1373, 0.0421], ["As", 0.61, 0.8832, 0.0466], ["As", 0.8808, 0.6249, 0.046], ["Al", 0.0261, 0.2729, 0.0025], ["In", 0.1996, 0.04, 0.9964], ["Al", 0.9671, 0.7523, 0.9955], ["In", 0.2655, 0.4792, 0.0071], ["Al", 0.4807, 0.2644, 0.9944], ["In", 0.7828, 0.9702, 0.0102], ["Al", 0.5027, 0.7822, 0.9943], ["In", 0.7902, 0.4582, 0.0063], ["O", 0.5039, 0.8701, 0.5652], ["O", 0.4215, 0.0816, 0.8256], ["O", 0.9175, 0.1612, 0.74], ["Ti", 0.1661, 0.2619, 0.611], ["O", 0.9566, 0.6602, 0.6077], ["Ti", 0.3486, 0.2061, 0.5475], ["O", 0.7546, 0.9212, 0.6308], ["O", 0.5595, 0.4561, 0.5486], ["O", 0.112, 0.1797, 0.9798], ["Si", 0.3582, 0.0729, 0.869], ["Ti", 0.9135, 0.6042, 0.6555], ["O", 0.1236, 0.9937, 0.7175], ["O", 0.3016, 0.772, 0.9092], ["Si", 0.2937, 0.3938, 0.6899], ["O", 0.7547, 0.4356, 0.8676], ["Ti", 0.6365, 0.8899, 0.6631], ["O", 0.0377, 0.0304, 0.8011], ["O", 0.2564, 0.1916, 0.4999], ["O", 0.8658, 0.8193, 0.562], ["O", 0.2887, 0.3127, 0.5752], ["O", 0.0511, 0.7136, 0.538], ["O", 0.6424, 0.1895, 0.8798], ["O", 0.5136, 0.2173, 0.6819], ["O", 0.2509, 0.6828, 0.83], ["O", 0.4425, 0.6753, 0.5434], ["O", 0.3833, 0.2962, 0.8017], ["O", 0.6494, 0.4484, 0.6558], ["O", 0.3906, 0.3751, 0.9755], ["O", 0.1267, 0.4856, 0.5309], ["Ti", 0.5662, 0.3848, 0.7013], ["Ti", 0.6739, 0.4875, 0.9204], ["O", 0.4184, 0.0952, 0.5872], ["O", 0.4815, 0.7675, 0.8495], ["Ti", 0.1398, 0.6263, 0.5067], ["O", 0.3297, 0.1031, 0.6789], ["Ti", 0.8744, 0.5294, 0.7763], ["Ti", 0.7715, 0.0113, 0.5887], ["O", 0.5983, 0.7994, 0.4976], ["O", 0.8817, 0.2235, 0.6537], ["O", 0.0925, 0.1416, 0.6412], ["O", 0.5619, 0.4039, 0.828], ["O", 0.866, 0.4417, 0.4555], ["Ti", 0.8186, 0.2753, 0.7466], ["O", 0.9344, 0.4902, 0.8246], ["O", 0.6647, 0.6952, 0.5683], ["Ti", 0.4537, 0.8082, 0.5155], ["O", 0.6159, 0.7118, 0.7786], ["O", 0.6404, 0.6055, 0.8536], ["O", 0.8538, 0.8344, 0.9737], ["O", 0.0484, 0.3427, 0.5942], ["O", 0.5444, 0.1975, 0.9541], ["O", 0.5278, 0.5696, 0.6182], ["O", 0.0882, 0.1023, 0.4594], ["Ti", 0.5283, 0.1427, 0.6259], ["O", 0.3684, 0.5455, 0.889], ["Ti", 0.9737, 0.0192, 0.7304], ["Si", 0.6687, 0.4869, 0.8321], ["O", 0.3897, 0.7792, 0.6243], ["Ti", 0.5914, 0.4159, 0.6001], ["Si", 0.1727, 0.0315, 0.8114], ["O", 0.9104, 0.0717, 0.599], ["O", 0.5967, 0.5437, 0.7181], ["O", 0.698, 0.8064, 0.8879], ["O", 0.2212, 0.9617, 0.9437], ["Ti", 0.9033, 0.9385, 0.8179], ["O", 0.5191, 0.986, 0.6455], ["O", 0.3876, 0.7477, 0.7645], ["O", 0.4025, 0.8885, 0.4664], ["O", 0.6011, 0.7588, 0.6401], ["Si", 0.9832, 0.762, 0.5764], ["O", 0.0732, 0.5962, 0.4599], ["Ti", 0.247, 0.7616, 0.7839], ["Si", 0.9568, 0.1127, 0.6431], ["O", 0.4241, 0.4362, 0.6825], ["O", 0.7692, 0.6084, 0.9318], ["O", 0.2468, 0.6706, 0.6721], ["O", 0.7534, 0.2423, 0.7945], ["O", 0.9681, 0.465, 0.9003], ["O", 0.7679, 0.6436, 0.6698], ["Ti", 0.4291, 0.4621, 0.9285], ["O", 0.6241, 0.7585, 0.9663], ["O", 0.6794, 0.8565, 0.7142], ["Ti", 0.7723, 0.1917, 0.8465], ["O", 0.6093, 0.0425, 0.4632], ["O", 0.2348, 0.1316, 0.7852], ["O", 0.4609, 0.4339, 0.4752], ["Si", 0.4017, 0.1832, 0.7084], ["O", 0.4785, 0.2583, 0.5226], ["Ti", 0.7355, 0.7788, 0.5334], ["Ti", 0.008, 0.3991, 0.5451], ["O", 0.9334, 0.018, 0.6776], ["O", 0.2128, 0.4867, 0.7115], ["O", 0.8617, 0.9512, 0.4607], ["Ti", 0.1076, 0.1408, 0.5148], ["Ti", 0.3873, 0.9344, 0.5974], ["O", 0.798, 0.1683, 0.4898], ["Si", 0.8995, 0.4156, 0.8633], ["Si", 0.3579, 0.751, 0.6714], ["Si", 0.4758, 0.3923, 0.7903], ["O", 0.1819, 0.4791, 0.9522], ["O", 0.5421, 0.5487, 0.9448], ["O", 0.9601, 0.8396, 0.8454], ["O", 0.7943, 0.6725, 0.4974], ["Si", 0.5387, 0.3775, 0.5095], ["O", 0.8856, 0.9104, 0.7567], ["O", 0.6664, 0.1193, 0.604], ["O", 0.8707, 0.4714, 0.535], ["O", 0.4667, 0.6906, 0.6938], ["O", 0.0328, 0.6175, 0.6895], ["O", 0.2461, 0.9644, 0.6238], ["O", 0.9011, 0.4088, 0.7452], ["Si", 0.3316, 0.8937, 0.9305], ["O", 0.7297, 0.4972, 0.7899], ["O", 0.3158, 0.2867, 0.7196], ["O", 0.5344, 0.3689, 0.9048], ["O", 0.0194, 0.2667, 0.5174], ["O", 0.7338, 0.353, 0.5988], ["O", 0.1616, 0.6847, 0.7468], ["O", 0.2216, 0.9075, 0.7979], ["O", 0.4377, 0.5216, 0.7793], ["Ti", 0.7447, 0.7583, 0.9363], ["O", 0.7319, 0.3919, 0.9523], ["Si", 0.3685, 0.1613, 0.7907], ["O", 0.7273, 0.9595, 0.5373], ["Ti", 0.1549, 0.9626, 0.5723], ["O", 0.5087, 0.2933, 0.6095], ["Ti", 0.4977, 0.6458, 0.752], ["O", 0.8987, 0.2794, 0.8603], ["O", 0.6491, 0.571, 0.4551], ["Ti", 0.2306, 0.988, 0.6788], ["O", 0.8238, 0.0546, 0.8463], ["O", 0.0126, 0.6463, 0.9638], ["O", 0.0688, 0.9937, 0.5288], ["O", 0.7417, 0.8528, 0.81], ["O", 0.295, 0.9113, 0.5534], ["O", 0.6725, 0.3725, 0.4928], ["O", 0.2673, 0.7086, 0.4947], ["O", 0.3209, 0.8694, 0.6927], ["O", 0.2227, 0.0606, 0.8569], ["O", 0.3989, 0.9675, 0.8961], ["Ti", 0.0343, 0.5022, 0.9479], ["Ti", 0.6317, 0.7601, 0.8407], ["O", 0.23, 0.3449, 0.6508], ["O", 0.8984, 0.4549, 0.6505], ["O", 0.4083, 0.1868, 0.8918], ["Si", 0.5354, 0.2258, 0.9069], ["Ti", 0.7472, 0.0304, 0.4868], ["Ti", 0.7924, 0.3466, 0.6494], ["Ti", 0.5172, 0.7022, 0.5897], ["Ti", 0.7726, 0.504, 0.4941], ["Si", 0.1626, 0.6145, 0.7053], ["O", 0.1843, 0.1304, 0.5686], ["O", 0.958, 0.396, 0.9825], ["O", 0.4107, 0.8657, 0.9687], ["O", 0.0636, 0.8576, 0.5971], ["Ti", 0.6155, 0.6115, 0.6675], ["O", 0.5444, 0.3431, 0.7522], ["O", 0.7234, 0.3065, 0.7031], ["O", 0.8491, 0.6739, 0.7572], ["Ti", 0.3551, 0.6894, 0.8688], ["Ti", 0.7572, 0.7992, 0.7585], ["O", 0.4354, 0.1256, 0.7502]]}, "definitions": "The barrier for holes is the channel's valence edge less the insulator's, and that for electrons is the insulator's conduction edge less the channel's. By our own rule, the glass's valence edge passes over one filled level for every 20 anions, which in oxides usually puts it 0.2 to 0.7 eV under the highest, and with nitrogen can put it further. Its conduction edge passes over up to as many empty levels that are spread over fewer than ten atoms.", "run_times": ["r²SCAN and HSE06 on the channel's crystal in our DFT code (8 atoms): 322 s on 16 vCPUs (Intel Xeon).", "melt, quench and vibrations of the glass with PET-MAD, 6 runs (108 atoms): 1,566 to 6,342 s each on 4 vCPUs (AMD EPYC, Intel Xeon).", "r²SCAN relaxation of the glass in our DFT code, 6 runs (108 atoms): 240 to 844 s each on 16 vCPUs (AMD EPYC, Intel Xeon).", "levels of the glass in our DFT code, once with HSE06 and twice with dielectric-dependent PBE0, 6 runs (108 atoms): 323 to 597 s each on 16 vCPUs (AMD EPYC, Intel Xeon).", "melt and quench of the insulator on the channel with PET-MAD, 10 runs (250 atoms): 665 to 2,977 s each on 16 vCPUs (AMD EPYC, Intel Xeon).", "r²SCAN relaxation of the stack in our DFT code, 10 runs (250 atoms): 241 to 758 s each on 16 vCPUs (AMD EPYC, Intel Xeon)."]}